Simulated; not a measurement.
{"formula": "PdAuF5", "space_group": "P-1", "property": "surface energy and band edges", "of": {"face": "(1 0 0)", "termination": "half a plane of F, with F at 1.13 Å and F at 1.34 Å beneath it as cut"}, "method": {"name": "r²SCAN on a slab, with HSE06 for the band edges that are marked so", "program": "dft"}, "notes": ["The cut leaves half of one plane on each side, and a face that ends in a whole plane can have very different values.", "The cut breaks 3.6 Pd–F (2.07 Å) bonds per nm², for the two new faces together.", "The slab is bare and stoichiometric. A learned potential (PET-OMat) chose its cut and starting positions, from which r²SCAN relaxed it, with its middle held.", "The values leave out spin–orbit coupling.", "The remaining notes are on the crystal's structure and ground state.", "r²SCAN can choose the wrong magnetic order, or give one to a crystal that really has none."], "caution": "Some of these results are doubtful; see the notes after them.", "structure": {"cell": {"a": 4.147, "b": 5.016, "c": 5.571, "alpha": 91.38, "beta": 101.3, "gamma": 110.84}, "sites": [["Pd", "1a", 0, 0, 0], ["Au", "1g", 0, 0.5, 0.5], ["F", "1d", 0.5, 0, 0], ["F", "2i", 0.1455, 0.3907, 0.8242], ["F", "2i", 0.2005, 0.249, 0.3603]], "relaxed_in": "r²SCAN", "starting_structure": "a calculated one, made by putting other elements into a structure from the Materials Project or the Crystallography Open Database and relaxing it with the learned potential PET-OMat", "slab": {"atoms": 84, "thickness_A": 22.7, "surface_cell": {"a": 5.57, "b": 10.03, "gamma": 88.6}}}, "values": {"surface_energy_J_per_m2": null, "ionisation_energy_eV": null, "electron_affinity_eV": null}, "ground_state": {"method": "r²SCAN", "program": "dft", "energy_above_hull_meV_per_atom": 10, "magnetic_order": "antiferromagnetic"}, "notes_on_the_results": {"notes": ["The slab, or the cell that it's set against, may not have kept the crystal's state of spins and orbitals, since the slab has under a quarter of that cell's gap. So its figures are unreliable, and none is given as a value.", "The remaining notes are on the crystal's structure and ground state.", "Without a U, the gap in r²SCAN of a compound with moments on an open d shell can be several times too narrow."], "on_the_method": {"known_error": "None applies, since it gives no value."}}, "run_times": {"this_property": ["The learned potential PET-OMat, first guess at the structure, which DFT may not use (14 atoms): 8 s on 4 vCPUs (AMD EPYC).", "The learned potential PET-OMat, screening and relaxations of candidate slabs, 4 runs: from 1.8 min (at most 96 atoms, 1 face) to 13 min (at most 96 atoms, 14 faces) on 16 vCPUs (AMD EPYC), summing to 21 min.", "r²SCAN single point, 19 runs (spin-polarised): from 12 s (14 atoms, 160 k-points) to 8.8 min (84 atoms, 60 k-points, cell with vacuum) on 16 vCPUs (AMD EPYC), summing to 45 min.", "r²SCAN relaxation in a fixed cell, 10 runs (spin-polarised, cell with vacuum): from 40 s (42 atoms, 9 k-points, 7 steps) to 7.9 min (84 atoms, 28 k-points, 5 steps) on 16 vCPUs (AMD EPYC), summing to 31 min.", "HSE06 single point with band energies (14 atoms, 36 k-points, bands at 5 k-points, spin-polarised): 29 s on 16 vCPUs (AMD EPYC).", "r²SCAN single point with band energies (14 atoms, 36 k-points, bands at 1 k-point, spin-polarised): 13 s on 4 vCPUs (AMD EPYC).", "r²SCAN single point with band energies, 4 runs (spin-polarised): from 7 s (14 atoms, 96 k-points, bands at 1 k-point) to 12 min (84 atoms, 60 k-points, bands at 22 k-points, cell with vacuum) on 16 vCPUs (AMD EPYC), summing to 18 min.", "HSE06 single point, 4 runs (spin-polarised, cell with vacuum): from 2.6 min (28 atoms, 16 k-points) to 9.6 min (56 atoms, 8 k-points) on 16 vCPUs (AMD EPYC), summing to 18 min.", "Together these used 36 vCPU-hours.", "These runs were for 4 cuts of its faces together."]}}